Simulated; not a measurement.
{"property": "capture of carriers at a defect's level", "host": "wurtzite AlN", "formula": "AlN", "space_group": "P6_3mc", "defect": "S on a site of N next to a vacancy of N", "symbol": "S_N–v_N", "level": "(+1/0)", "method": "Every value is calculated by DFT, and not measured, in our plane-wave PAW DFT code. Each is under its method's name: the screened hybrid HSE06; DD-r²SCAN, which is r²SCAN with a share of 1/ε∞ = 0.236 of unscreened exact exchange; the middle-range hybrid HISS; or plain r²SCAN, whose gap is too narrow. The cell has 160 sites, on r²SCAN's lattice, with one mean-value k-point and smooth cutoffs centred on 480 eV (HSE06 and HISS) and 510 eV (DD-r²SCAN and r²SCAN). Each charge's start came from a search of many sites, shapes and spins in r²SCAN and HSE06, on an earlier build. HSE06 relaxed those starts. To find two states that a downhill path joins, one charge's structure is then given the other charge and relaxed. Each method relaxed both states at those spins, and followed each along the line through the minima, with closed shells kept unpolarised. Lower electronic states were searched for at both minima's structures, and not at the other points. The points take a looser SCF tolerance than the default, which moved a test's energy by under 0.2 meV. Where the carrier leaves its orbital on the defect, the difference of the two curves is extended as a straight line. Levels have Kumagai and Oba's correction (Phys. Rev. B 89, 195205), and count from that method's own band edges. The ions beyond the cell are added, as a second vibration that a point charge displaces, to the relaxation energies, Huang–Rhys factors, light, barriers and cross-sections. Cross-sections follow Alkauskas, Yan and Van de Walle (Phys. Rev. B 90, 075202), on each method's anharmonic curves. All take HSE06's electron–phonon coupling with the bands within 26 meV of the edge, uncorrected for the cell's charge, and a point charge's Sommerfeld factor at HSE06's harmonic mean mass. That analysis is by our own code. There is no spin–orbit coupling, dispersion term, vibrational entropy or narrowing of the gap by vibrations.", "lab_check": {"result": "This kind missed most of the marks that were set before it was compared with measurements. Only its levels passed. The figures are HSE06's, mostly for Si, Ge and GaN, and no gate oxide or silicon nitride was checked.", "levels": "Passed in HSE06 and DD-r²SCAN, and missed in the other two. 55 of 57 were found, and missed by 0.13 eV on average (10% of the gap), and by up to 0.67. DD-r²SCAN's missed by 0.13, HISS's by 0.18 and r²SCAN's by 0.28. Differences within a host missed by 0.14 eV, which is 90% of their mean size, though those over 0.2 eV had the right sign in 93% of pairs. The only three in oxides (Ga₂O₃ and ZnO) were all about 0.4 eV too shallow (34 to 71% of their depth). HSE06's gaps of GaN and AlN are 8% too narrow, and the other hybrids' 5 to 16% too wide. Oxides' gaps may be further off.", "relaxation_energies": "Missed. 20 were too large by 0.17 eV on average (53% of the measured mean), as an offset and not a factor, and the other hybrids' were larger still. In GaN about 0.07 eV of that comes from how the measured ones are defined. Changes within a host were good to 28%, and those over 0.1 eV had the right sign in 96% of pairs. Ten phonon energies were 37% too low, largely as they leave out the ions beyond the cell.", "light": "Missed. All 16 energies were too low, by 0.45 eV on average (17%; DD-r²SCAN's missed by 12% and HISS's by 11%) and by up to 1.3 in ZnO, though changes over 0.2 eV within a host all had the right sign. Ten widths in GaN were within 11% on average, but their order was unreliable.", "cross_sections": "Missed badly. 30 of 44 got a value. The 16 that release under three times their relaxation energy were off by a median factor of 10, and by up to 10⁵. The other 14 were off by a median factor of about 6,000, and by up to 10¹⁰ or more, nearly all too low, as were all 7 at attractive centres.", "barriers": "Missed. The cross-sections' own had a value for only 11, which missed by 0.02 eV on average, or as much as their size. Of the 16 classical barriers on the curves, 8 were under 0.1 eV, and the rest were 0.12 to 2.3 eV. So a high barrier or a small cross-section here doesn't show that the real capture is slow."}, "known_error": "A random sample, of 69 levels of 25 defects, was repeated in HSE06 in a cell about twice as large, at one k-point. In gaps over 2 eV the levels moved by 0.3% of the gap on average, the relaxation energies by 1.5% of their mean and the barriers by 5% of theirs. In narrower gaps those were 1.3%, 7% and 27%, the last mostly in a few cases. Cross-sections typically moved under twofold, but at worst by over 10⁵ (in Ge). By the later, fuller set of those repeats, about one in nine distances between the minima, and one in seven Huang–Rhys factors, moved by 10% or more. Searching 26 crossings in all coordinates changed their barriers by about 20% of their mean, and lowered 5 by over 0.1 eV. In a small cell, VASP's HSE06 repeated 172 sums of the two relaxation energies to 0.3% of their mean in the wider gaps, and to 0.5% in the narrower. In one more it ended in another electronic state, and was 55% higher. A barrier that rests on an extended curve is rough. Searching 61 defects again, with three times the random moves, found a lower state at 7 of their 183 stable charges (4%).", "definitions": "Q is the mass-weighted distance along the straight line from the higher charge's minimum (x = 0) to the lower's (x = 1). A charge's relaxation energy is its energy at the other's structure above its own minimum. Its phonon energy is from the cell's curvature along Q about that minimum, and its Huang–Rhys factor counts the phonons in its relaxation. A barrier on the curves is the least classical energy at which the two states meet, with the carrier at its band's edge. Tunnelling or a crossing off the line can make a real activation energy far lower, and a repulsive centre's field adds to it. Marcus's is (released − λ)²/4λ, for the mean relaxation energy λ, where the two are within twofold. A capture is inverted if it releases more than the final charge's relaxation energy. Light's energies are vertical ones, between the level and that band's edge. They're given where they lie in the gap and both charges keep the carrier on the defect, and don't show that it glows. A width is at half height, for a Gaussian. It takes one vibration along the line for all those in the cell, and so is narrower than they would give wherever soft and stiff ones both take part. A cross-section is for direct capture by many phonons alone, into one final structure, and is the coefficient over √(3kT/m), with the density-of-states mass. It leaves out capture through excited or hydrogen-like states, other vibrations, Auger capture and light, so a real one can be far larger. The carrier is taken to be in its band, though many oxides trap holes by themselves. A host's atom between the sites, with an empty site beside it, has sometimes just swung aside by about 1 Å, with its bonds whole. A small v is a vacancy.", "notes_with_values_in_HSE06_unless_they_name_another_method": ["Some of these results are doubtful; see the notes after them."], "band_gap_eV": {"HSE06": 5.59, "DD-r²SCAN": 6.65, "HISS": 6.62, "r²SCAN": 4.91}, "level_above_valence_band_eV": {"HSE06": 4.03, "DD-r²SCAN": 4.71, "HISS": 4.66, "r²SCAN": 3.57}, "distance_between_the_minima_u½Å": {"HSE06": 1.49, "DD-r²SCAN": 1.5, "HISS": 1.51, "r²SCAN": 1.47}, "longest_move_of_an_atom_Å": {"HSE06": 0.12, "DD-r²SCAN": 0.13, "HISS": 0.13, "r²SCAN": 0.12}, "part_of_each_relaxation_energy_from_ions_beyond_the_cell_eV": 0.2, "states": [{"charge": 1, "net_spin_μB": 1, "structure_in_HSE06": "One S lies on a 4-fold site of N, with 4 Al at 2.21 to 2.27 Å. A 4-fold site of N is empty, 2.99 Å from the S.", "relaxation_energy_eV": {"HSE06": 0.79, "DD-r²SCAN": 0.84, "HISS": 0.86, "r²SCAN": 0.79}, "phonon_energy_meV": {"HSE06": 46, "DD-r²SCAN": 48, "HISS": 48, "r²SCAN": 47}, "Huang_Rhys_factor": {"HSE06": 15.0, "DD-r²SCAN": 15.0, "HISS": 15.0, "r²SCAN": 14.0}}, {"charge": 0, "net_spin_μB": 0, "structure_in_HSE06": "One S lies on a 4-fold site of N, with 4 Al at 2.21 to 2.30 Å. A 4-fold site of N is empty, 2.95 Å from the S. Of the host's other atoms, these have drawn together: Al–Al from 3.11 to 2.54 Å.", "relaxation_energy_eV": {"HSE06": 0.79, "DD-r²SCAN": 0.83, "HISS": 0.86, "r²SCAN": 0.78}, "phonon_energy_meV": {"HSE06": 49, "DD-r²SCAN": 50, "HISS": 51, "r²SCAN": 49}, "Huang_Rhys_factor": {"HSE06": 14.0, "DD-r²SCAN": 14.0, "HISS": 15.0, "r²SCAN": 14.0}}], "electron_capture": {"reaction": "S_N–v_N(+1) + e⁻ → S_N–v_N(0)", "centre": "attractive", "energy_released_eV": {"HSE06": 1.56, "DD-r²SCAN": 1.93, "HISS": 1.96, "r²SCAN": 1.34}, "barrier_rests_on_an_extended_curve_in": "DD-r²SCAN and HISS", "Marcus's_barrier_eV": {"HSE06": 0.19, "DD-r²SCAN": 0.36, "HISS": 0.35, "r²SCAN": 0.1}, "emitted_light_eV": {"HSE06": 0.77, "DD-r²SCAN": 1.1, "HISS": 1.1, "r²SCAN": 0.56}, "its_width_at_0_K_eV": {"HSE06": 0.52, "DD-r²SCAN": 0.53, "HISS": 0.54}, "absorbed_light_that_frees_the_carrier_eV": {"HSE06": 2.35, "DD-r²SCAN": 2.77, "HISS": 2.82, "r²SCAN": 2.13}, "doubts_on_the_cross_section": "An attractive centre often captures much faster through its hydrogen-like states.", "direct_multiphonon_cross_section_at_300_K_cm²": {"HSE06": 2.7e-18, "DD-r²SCAN": 1.1e-19, "HISS": 1.2e-19, "r²SCAN": 1.4e-17}, "its_range_among_the_hybrids_in_decades": 1.4, "in_HSE06": {"coupling_eV_per_u½Å": 0.0019, "coupling_taken_at": "S_N–v_N(0)", "Sommerfeld_factor_at_300_K": 11.0, "coefficient_at_300_K_cm³_per_s": 5.8e-11, "cross_section_cm²": {"150 K": 3.4e-18, "450 K": 3.3e-18}, "its_activation_energy_near_300_K_eV": 0.0}}, "hole_capture": {"reaction": "S_N–v_N(0) + h⁺ → S_N–v_N(+1)", "centre": "neutral", "energy_released_eV": {"HSE06": 4.03, "DD-r²SCAN": 4.71, "HISS": 4.66, "r²SCAN": 3.57}, "barrier_on_the_curves_eV": {"HSE06": "over 2.5", "DD-r²SCAN": "over 2.5", "HISS": "over 2.5", "r²SCAN": "over 2.5"}, "Marcus's_barrier_eV": {"HSE06": "over 2.5", "DD-r²SCAN": "over 2.5", "HISS": "over 2.5", "r²SCAN": 2.47}, "emitted_light_eV": {"HSE06": 3.24, "DD-r²SCAN": 3.88, "HISS": 3.8, "r²SCAN": 2.78}, "its_width_at_0_K_eV": {"HSE06": 0.53, "DD-r²SCAN": 0.55, "HISS": 0.55, "r²SCAN": 0.53}, "absorbed_light_that_frees_the_carrier_eV": {"HSE06": 4.83, "DD-r²SCAN": 5.55, "HISS": 5.51, "r²SCAN": 4.34}, "doubts_on_the_cross_section": "In HSE06 the capture releases over three times its relaxation energy, where one vibration gives far too little, and other routes usually take over.", "direct_multiphonon_cross_section_at_300_K_cm²": {"HSE06": "under 1e-24", "DD-r²SCAN": "under 1e-24", "HISS": "under 1e-24", "r²SCAN": "under 1e-24"}, "in_HSE06": {"coupling_eV_per_u½Å": 0.0059, "coupling_taken_at": "S_N–v_N(+1)", "Sommerfeld_factor_at_300_K": 1.0}}, "agreement_between_methods": {"the_level_lies": {"in the gap's upper half": "HSE06, DD-r²SCAN, HISS and r²SCAN"}, "the_lower_barrier_on_the_curves_is": {"the electron's": "HSE06, DD-r²SCAN, HISS and r²SCAN"}, "the_electron's_capture_is": {"inverted": "HSE06, DD-r²SCAN, HISS and r²SCAN"}, "the_hole's_capture_is": {"inverted": "HSE06, DD-r²SCAN, HISS and r²SCAN"}, "range_of_λ_among_the_hybrids_as_percent_of_its_mean": 8}, "atoms_in_HSE06": {"orbital_that_takes_the_carrier": "By Löwdin's projections at x = 0.5 and one k-point, which can make like atoms differ, it has 18% on Al1 (mostly p), 16% on Al4 (mostly p), 14% on Al2 (mostly p) and 13% on Al3 (mostly p), and 3% on the half of the atoms that is furthest from the defect.", "bonds_and_near_distances_that_change_most_Å_from_+1_to_0": ["Al4–Al2 3.030 → 2.786", "Al3–Al1 2.669 → 2.542", "Al2–N1 1.914 → 1.976", "Al3–N3 1.903 → 1.956", "N4–Al4 1.888 → 1.938", "Al4–N2 1.882 → 1.932", "Al3–Al2 3.209 → 3.163", "Al1–S1 2.266 → 2.305", "Al2–Al1 3.116 → 3.081"], "shortest_distances_between_a_vacancy's_neighbours_Å": ["Al–Al 2.67 → 2.54 (3.11 in the perfect crystal)", "Al–Al 3.03 → 2.79 (3.07 in the perfect crystal)", "Al–Al 3.12 → 3.08 (3.11 in the perfect crystal)", "Al–Al 3.12 → 3.11 (3.07 in the perfect crystal)", "Al–Al 3.21 → 3.16 (3.11 in the perfect crystal)", "Al–Al 3.21 → 3.19 (3.07 in the perfect crystal)"], "columns": "atom | place at x = 0, in Å from the defect's middle | move to x = 1, in Å | moments at x = 0 and 1, in μB", "nearest_atoms": ["S1 | 0.73 -1.30 -0.01 | -0.03 0.02 0.03 | 0.01 0.00", "Al1 | -1.11 -0.22 0.74 | -0.07 0.03 0.05 | 0.18 0.00", "Al2 | 0.85 2.20 0.54 | -0.06 -0.04 -0.10 | 0.12 0.00", "Al3 | -2.36 2.14 0.67 | 0.00 -0.08 0.05 | 0.13 0.00", "Al4 | -0.67 1.32 -1.93 | 0.08 0.03 0.09 | 0.13 0.00", "Al5 | 2.60 -0.36 0.70 | -0.01 0.00 -0.01 | 0.00 0.00", "Al6 | 0.81 -3.42 0.70 | 0.00 0.01 0.00 | 0.00 0.00", "Al7 | 0.82 -1.38 -2.27 | -0.01 0.02 0.03 | 0.00 0.00", "N1 | 0.80 2.18 2.46 | -0.02 -0.01 -0.04 | 0.00 0.00", "N2 | -2.26 2.18 -2.45 | 0.03 -0.01 0.01 | 0.00 0.00", "N3 | -2.27 3.93 0.03 | 0.00 -0.03 0.02 | 0.00 0.00", "N4 | -0.76 -0.46 -2.54 | 0.01 0.02 0.00 | 0.01 0.00"]}, "curves_in_HSE06": {"columns": "x | Q in u½Å | the cell's energy in eV above its own minimum, of S_N–v_N(+1) | of S_N–v_N(0). Brackets mark a point that the curve leaves out, as one charge's electrons are changing their state there or before it, and a dash one that wasn't obtained.", "points": ["-2.89 | -4.31 | 3.366 | –", "-1.63 | -2.43 | 1.257 | –", "-1.04 | -1.55 | 0.586 | (2.154)", "-0.49 | -0.73 | 0.135 | 1.260", "0.00 | 0.00 | 0.000 | 0.592", "0.25 | 0.37 | 0.036 | 0.339", "0.50 | 0.74 | 0.146 | 0.154", "0.75 | 1.12 | 0.331 | 0.039", "1.00 | 1.49 | 0.595 | 0.000", "1.47 | 2.20 | 1.317 | 0.149", "1.95 | 2.90 | 2.343 | 0.613", "2.42 | 3.60 | 3.676 | 1.415", "2.89 | 4.31 | 5.384 | 2.619"]}, "host_crystal": {"primitive_cell_Å": ["3.1071 0.0000 0.0000", "-1.5536 2.6908 0.0000", "0.0000 0.0000 4.9789"], "supercell_matrix": [[-4, 0, 0], [1, -2, 2], [2, 5, 0]], "nearest_image_Å": 12.4, "means_over_directions_in_r²SCAN": {"optical_permittivity": 4.24, "static_permittivity": 8.23, "mean_longitudinal_optical_phonon_meV": 113}, "masses_of_one_band_and_valley_in_HSE06": {"electron": {"density_of_states": 0.3, "harmonic_mean": 0.3}, "hole": {"density_of_states": 1.6, "harmonic_mean": 0.64}}}, "notes_on_the_results": {"notes_with_values_in_HSE06_unless_they_name_another_method": ["This S_N–v_N(0) lies 0.06 eV above the lowest that was found at that charge, and so is metastable. The level between the two charges' lowest states is at 3.97 eV from the valence band's edge.", "At the other charge's structure S_N–v_N(0) has a lower electronic state than the one whose values are given: by 0.06 eV in DD-r²SCAN (net spin 0 μB)."]}, "run_times": ["HSE06 relaxation and search for lower electronic states in our DFT code, 3 runs (159 atoms): 18 to 23 s each on one H100.", "HSE06 in our DFT code: both charges' relaxations, the points of both curves, and the searches for lower electronic states (159 atoms): 115 s on one H100.", "HSE06 relaxation of the perfect supercell, and band edges in the primitive cell, in our DFT code (160 atoms): 16 s on one H200.", "HSE06 electron–phonon couplings with the band edges in our DFT code (159 atoms): 90 s on one H100.", "DD-r²SCAN in our DFT code: both charges' relaxations, the points of both curves, and the searches for lower electronic states (159 atoms): 242 s on one H100.", "DD-r²SCAN relaxation of the perfect supercell, and band edges in the primitive cell, in our DFT code (160 atoms): 17 s on one H200.", "HISS in our DFT code: both charges' relaxations, the points of both curves, and the searches for lower electronic states (159 atoms): 235 s on one H100.", "HISS relaxation of the perfect supercell, and band edges in the primitive cell, in our DFT code (160 atoms): 34 s on one H200.", "r²SCAN in our DFT code: both charges' relaxations, the points of both curves, and the searches for lower electronic states (159 atoms): 505 s on 32 vCPUs (Intel Xeon 6975P-C).", "r²SCAN relaxation of the perfect supercell, and band edges in the primitive cell, in our DFT code (160 atoms): 12 s on one H200."]}